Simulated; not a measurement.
{"formula": "Sc3IrIn2Al3", "space_group": "P-62m", "property": "optical response and colour of a metal", "method": {"name": "r²SCAN", "program": "dft", "known_error": "In our tests on 21 metals, its reflectance near 633 nm missed the measured one by 4 percentage points in the median, but by 19 to 28 in copper, TiN and AuAl₂, and in an earlier test by 38 in VN."}, "notes": ["The spectrum is that of independent particles, without local fields or spin–orbit coupling. The free electrons' damping isn't calculated, but taken as 0.1 eV. The transitions between bands are smeared by 0.1 eV, and their lifetimes, which would smooth peaks and dips, are left out.", "A reflectance is a flat surface's at normal incidence, and the colour is that of its mirror reflection in daylight. They and ε are means over polarisations. The film is free-standing and has that mean ε, and the sunlight is AM1.5G. The sphere is far smaller than the wavelength, and a value for a range is a mean over photon energy. The dip is the lowest clear local minimum from 390 to 750 nm, and its place is only rough.", "The lowest plasmon is taken as the first energy at which ε₁ rises through zero with an ε₂ under 2, or under 5 if that zero is sharp. The strongest peak of energy loss can lie far higher. Over 8 eV ε₁ often grazes zero, so the plasmon can be many eV wide, and another zero could have counted. Its energy hasn't been tested against measurement."], "values": {"unscreened_plasma_energy_of_free_electrons_eV": 3.2, "polarisation_of_plasmon_and_onset": "none, as they are those of the mean ε", "lowest_plasmon_eV": 14.25, "interband_onset_eV": null, "reflectance_percent": {"450 nm": 43, "550 nm": 51, "633 nm": 52, "650 nm": 52}, "permittivity_at_633_nm": {"ε1": 3.8, "ε2": 20}, "dip_in_reflectance": {"wavelength_nm": 420, "reflectance_percent": 41}, "interband_ε2": {"0.5 eV": 51, "0.75 eV": 32, "1 eV": 23, "1.25 eV": 20, "1.5 eV": 21, "2 eV": 20, "3 eV": 12, "5 eV": 9.4}, "colour_CIELAB": {"L*": 77, "a*": -1, "b*": 7, "C*": 7}, "sunlight_absorbed_by_an_opaque_piece_percent": 48, "daylight_through_a_10_nm_film_percent": 26, "width_of_hyperbolic_range_eV": 0.0, "absorption_of_a_small_sphere_in_water_um2_per_um3": {"400 to 700 nm": 15, "700 to 1350 nm": 5.6}, "mean_interband_ε2_from_800_to_2500_nm": 27}, "structure": {"cell": {"a": 6.939, "c": 4.206}, "sites": [["Sc", "3f", 0.3971, 0, 0], ["Ir", "1a", 0, 0, 0], ["In", "2d", "1/3", "2/3", 0.5], ["Al", "3g", 0.7741, 0, 0.5]], "relaxed_in": "r²SCAN", "starting_structure": "a calculated one from the Alexandria database"}, "ground_state": {"method": "r²SCAN", "program": "dft", "energy_above_hull_meV_per_atom": 31, "magnetic_order": "none"}, "notes_on_the_results": {"notes": ["The mean ε₁ first rises through zero at 0.96 eV, but with an ε₂ of 25 that is too damped to count as a plasmon. The lowest zero that is sharp, or has little loss, is the plasmon at 14.25 eV.", "Up to 8 eV, the mean ε₂ of the transitions between bands has a local peak of 16 at 3.7 eV. It is already over 1 at 0.3 eV, the lowest energy that is looked at, so no onset is given. A clear window, in which it stays under 1 just above the plasmon, is looked for only where the plasmon lies under 5 eV.", "At 633 nm, by axis, ε is −0.48 + 22i across c and 12 + 18i along c. Depending on the polarisation, it reflects 55% across c and 46% along c, a contrast of 9 points.", "The absorption of a small sphere of it in water has no strong, clear peak between 0.5 and 5 eV, but rises to 56 μm² per μm³ by 5 eV. The sphere's plasmon needs ε₁ near −3.5 and a small ε₂.", "From 1.88 eV to 2.60 eV, ε₁ is negative for one polarisation and positive for another, and that is the widest of several such stretches. But to count as hyperbolic it has to be larger in size than ε₂ in both, and no such range is 0.05 eV wide. Within that stretch it comes nearest at 2.24 eV, where ε is −2.7 + 16i across c and 7.6 + 17i along c."]}, "run_times": {"this_property": ["r²SCAN single point with independent-particle optics (9 atoms, 490 k-points, 114 bands, k·p interpolation between the k-points): 96 s on 4 vCPUs (AMD EPYC)."]}}